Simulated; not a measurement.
{"formula": "LaB6", "space_group": "Pm-3m", "property": "relaxed structure and ground state", "method": {"name": "BLYP", "program": "dft", "in_general": "The crystal is relaxed with density functional theory in a plane-wave PAW code, using BLYP, a GGA functional, with spin. DFT starts from a learned potential's guess (PET-MAD or PET-OMat) where that lies near the starting structure, and from the starting structure too where the guess goes far. A few collinear magnetic orders are tried wherever a moment survives, and the relaxation keeps the starting symmetry unless such an order lowers it. All this is at 0 K, for perfectly ordered crystals, without zero-point energy, spin–orbit coupling, a Hubbard U or long-range dispersion forces."}, "values": {"volume_Å3_per_atom": 10.49, "density_g_per_cm3": 4.61, "formation_energy_eV_per_atom": -0.561, "band_gap_eV": 0.0, "magnetic_order": "none"}, "structure": {"cell": {"a": 4.187}, "sites": [["La", "1a", 0, 0, 0], ["B", "6f", 0.2001, 0.5, 0.5]], "relaxed_in": "BLYP", "starting_structure": "a measured one from the Crystallography Open Database", "before_relaxation": {"space_group": "Pm-3m", "cell": {"a": 4.157}, "sites": [["La", "1a", 0, 0, 0], ["B", "6f", 0.1985, 0.5, 0.5]]}}, "measured": ["Measured at an unlisted temperature: a = 4.157 Å (source paper unknown; COD 2104747). The relaxed volume is 2.2% larger. In the measured cell, the relaxed fractional coordinates put every atom within 0.01 Å of its measured place."], "notes_on_the_results": {"notes": ["Relaxed LaB₆: space group Pm-3m, 7 atoms in the primitive cell, 10.49 Å³ per atom, 4.61 g/cm³", "Neighbours: La has 24 B at 3.08 Å. B has 5 B (1 at 1.68 and 4 at 1.78 Å) and 4 La at 3.08 Å.", "Formation energy: −0.561 eV per atom, from double hcp La (space group P6_3/mmc) and α-rhombohedral B (space group R-3m).", "Magnetism: no moments survive from a start with parallel spins.", "Band gap (BLYP): none, so it is a metal. The density of states at the Fermi level, averaged over about 0.1 eV, is 0.13 per eV per atom."]}, "run_times": {"this_calculation": ["BLYP single point, 4 runs (7 atoms): from 2 s (128 k-points, spin-polarised) to 3 s (500 k-points, spin-polarised, light settings) on 4 vCPUs (AMD EPYC), summing to 9 s.", "BLYP relaxation (7 atoms, 500 k-points, 6 steps): 4 s on 4 vCPUs (AMD EPYC).", "BLYP single point with band energies (7 atoms, 686 k-points, bands at 118 k-points): 3 s on 4 vCPUs (AMD EPYC).", "Together these used 64 vCPU-seconds."]}}